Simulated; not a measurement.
{"formula": "Co4Ni2Pd3", "space_group": "C2/m", "property": "plasma frequency and Fermi velocity", "method": {"name": "r²SCAN", "program": "The DFT code and BoltzTraP2 26.3.1", "known_error": "In our tests on 28 metals, its plasma frequencies missed the measured ones by 13% in the median and were mostly too high, most of all in the magnets Fe and FeSn, at 1.7 and 2.6 times the measured."}, "notes": ["BoltzTraP2 interpolated the bands from 1513 irreducible k-points. The sums over the Fermi surface are at 300 K, without spin–orbit coupling. The plasma frequency is Drude's, unscreened. All electrons are taken to have one mean free path λ, which isn't calculated. Correlations that make electrons heavier are left out.", "These are the figures of the magnetic order that is given, and can change much with that order.", "The remaining notes are on the crystal's structure and ground state.", "r²SCAN puts the magnetic metals Cr, Fe and Co too low in energy beside many of their compounds, so one that has been made can seem unstable, most of all where that element is among its competing phases.", "r²SCAN can give a metal moments that are too large, or that the real one lacks, and can choose the wrong order."], "values": {"plasma_frequency_eV": 5.17, "rms_fermi_velocity_1e5_m_per_s": 4.22, "resistivity_times_mean_free_path_1e-16_ohm_m2": 10.9, "lowest_plasma_frequency_eV": 4.72, "highest_plasma_frequency_eV": 5.69, "resistivity_times_mean_free_path_along_best_axis_1e-16_ohm_m2": 9.16, "resistivity_times_mean_free_path_along_worst_axis_1e-16_ohm_m2": 12.3, "spin_polarisation_of_current_percent": 62}, "structure": {"cell": {"a": 10.929, "b": 3.663, "c": 5.811, "beta": 108.39}, "sites": [["Co", "4i", 0.1229, 0, 0.6812], ["Co", "4i", 0.3225, 0, 0.0013], ["Ni", "4i", 0.2257, 0, 0.3311], ["Pd", "2a", 0, 0, 0], ["Pd", "4i", 0.4387, 0, 0.6591]], "relaxed_in": "r²SCAN", "starting_structure": "a calculated one from the Alexandria database"}, "ground_state": {"method": "r²SCAN", "program": "dft", "energy_above_hull_meV_per_atom": 70, "magnetic_order": "ferromagnetic"}, "notes_on_the_results": {"notes": ["The plasma frequency is 5.69 eV at 15° from the normal to the bc plane, 5.04 along b and 4.72 at 15° from c, with a root mean square of 5.17.", "The resistivity times λ is 9.16 × 10⁻¹⁶ Ω m² at 15° from [101], 11.8 along b and 12.3 at 21° from [10−1], with a harmonic mean of 10.9.", "The mean plasma frequency is 4.65 eV for the majority spin and 2.26 eV for the minority spin, which add in squares. In these sums the two spins have 0.11 and 0.59 states per eV and atom, with root-mean-square velocities of 9.42 and 2.01 × 10⁵ m/s. With one relaxation time, the current's spin polarisation is 62%, in favour of the majority spin."]}, "run_times": {"this_property": ["r²SCAN single point with band energies, 9 runs (9 atoms, 784 k-points, spin-polarised): from 23 s (bands at 261 k-points) to 60 s (bands at 378 k-points) on 16 vCPUs, summing to 5.2 min.", "BoltzTraP2, band interpolation and Boltzmann transport, 3 runs (9 atoms, 17 bands): from 54 s (195 irreducible k-points) to 69 s (1,513 irreducible k-points) on 4 vCPUs (AMD EPYC), summing to 3.1 min.", "Together these used 96 vCPU-minutes."]}}